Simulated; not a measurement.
{"material": "amorphous Sn₆₂In₃₈ oxide", "nominal_atomic_percent": {"In": 13.52, "O": 64.41, "Sn": 22.06}, "how_its_cells_were_made": "The learned potential PET-MAD-S 1.6 cooled 6 melts of about 103 atoms (starting temperature 3400 to 3700 K) at 75 to 82 K/ps, with its pressure corrected to DFT's, to 45% of their starting temperature, and then to 300 K in a few ps. VASP, in r²SCAN+rVV10 without spin, then relaxed each glass's atoms and volume at 0 K. Springs kept the hot anions from pairing. So fast a quench leaves more disorder than a real glass has, and the composition may really crystallise or unmix.", "cell": "Number 2 of 6. One cell's values scatter about the glass's.", "atoms_in_the_cell": {"In": 14, "O": 67, "Sn": 23}, "structure": {"method": "A learned potential's quench, last relaxed in r²SCAN+rVV10 by our DFT code.", "cubic_cell_side_angstrom": 11.028, "positions_angstrom": {"In": [[3.81, 3.04, 9.48], [1.83, 0.37, 9.78], [0.41, 6.98, 6.7], [5.25, 6.44, 3.0], [9.55, 10.88, 8.73], [2.34, 5.23, 3.62], [8.14, 5.21, 3.84], [10.92, 10.79, 1.23], [0.52, 2.65, 2.54], [9.78, 2.7, 10.48], [9.59, 2.48, 5.54], [7.28, 2.59, 8.31], [1.6, 5.31, 0.02], [8.14, 5.93, 0.47]], "O": [[4.54, 3.36, 5.54], [6.89, 1.8, 4.34], [5.43, 7.87, 9.78], [1.57, 0.81, 2.19], [7.08, 6.92, 2.22], [5.12, 8.17, 4.19], [6.06, 10.51, 8.85], [8.44, 9.03, 9.17], [3.76, 5.98, 5.39], [0.43, 3.97, 10.03], [8.5, 1.42, 6.95], [8.33, 3.88, 0.2], [0.69, 10.92, 4.42], [2.78, 9.5, 10.38], [9.25, 7.15, 6.59], [8.9, 6.3, 9.43], [0.06, 1.43, 9.08], [3.52, 1.15, 8.77], [0.38, 7.83, 8.63], [8.68, 10.87, 4.7], [0.45, 2.04, 6.44], [0.45, 9.02, 2.12], [5.77, 7.19, 7.02], [4.19, 4.69, 2.98], [7.09, 4.54, 7.48], [3.57, 9.87, 2.16], [4.8, 2.61, 1.62], [2.88, 0.79, 6.16], [9.5, 5.52, 2.32], [8.26, 1.11, 9.76], [6.87, 3.91, 2.67], [6.33, 5.46, 4.76], [2.5, 1.9, 11.0], [9.09, 4.47, 5.54], [5.31, 10.53, 5.68], [7.52, 9.47, 6.61], [8.97, 10.45, 1.9], [9.06, 8.12, 3.66], [6.59, 9.45, 0.54], [3.52, 4.5, 10.91], [1.68, 10.23, 8.02], [4.31, 7.18, 1.1], [4.17, 1.15, 3.54], [7.21, 1.45, 1.25], [3.01, 9.37, 4.92], [4.15, 9.16, 7.65], [2.37, 3.46, 7.74], [9.64, 2.25, 3.53], [0.19, 8.52, 5.34], [5.88, 1.54, 7.12], [1.21, 4.52, 1.96], [4.65, 4.83, 8.44], [11.01, 5.07, 7.27], [2.38, 7.46, 6.98], [9.05, 7.89, 0.83], [10.19, 10.26, 6.91], [1.26, 7.0, 3.47], [4.69, 0.11, 0.22], [1.65, 3.41, 4.39], [6.61, 10.28, 3.13], [6.18, 5.25, 0.07], [5.93, 2.4, 10.0], [2.73, 6.73, 9.76], [0.23, 6.85, 0.32], [9.33, 3.47, 8.4], [10.78, 9.97, 10.32], [10.33, 1.72, 1.1]], "Sn": [[1.4, 9.13, 3.84], [4.09, 7.91, 5.96], [3.46, 1.06, 1.55], [2.35, 8.4, 8.74], [6.47, 3.34, 0.74], [8.95, 5.34, 7.51], [2.66, 2.72, 5.92], [8.16, 0.92, 2.95], [5.36, 5.16, 6.53], [7.11, 0.4, 5.89], [4.59, 6.05, 10.19], [0.41, 3.3, 8.16], [4.49, 9.06, 0.42], [6.61, 8.63, 8.29], [10.6, 7.16, 2.22], [7.73, 8.85, 2.17], [6.6, 0.32, 10.67], [0.95, 11.0, 6.35], [4.46, 0.12, 7.45], [9.22, 8.99, 5.54], [4.7, 10.16, 3.81], [10.02, 7.97, 10.02], [5.28, 3.01, 3.62]]}}, "density": {"method": "The volume that VASP's r²SCAN+rVV10 gave after the learned potential's quench.", "known_error": "It was 4% from the measured density (root mean square) in 45 oxide glasses and dense films.", "g_per_cm3": 6.7}, "thermal_conductivity": {"method": "Calculated by the harmonic theory of Allen and Feldman, in r²SCAN+rVV10 without spin, by our plane-wave PAW DFT code. That relaxed the cell's atoms again at its volume, to 0.003 eV/Å, and found its force constants by perturbation theory, at 500 eV and Γ. They were interpolated to 4×4×4 wavevectors, with the long-ranged forces of the Born charges. A mode's diffusivity sums its couplings to the others by the heat flux, and we gave that sum's delta function a Gaussian's standard deviation of 1 meV, which is four spacings of the lower half of the modes. The modes have Bose–Einstein statistics, and the structure is frozen at every temperature. Anharmonicity, the long free paths of sound waves, any electrons' heat and a film's interfaces are left out.", "known_error": "It usually reads low, and it failed its check on films. For about 55 bulk oxide glasses at room temperature, it gave a median 0.8 of the measured value, and 0.65 to 1.1 for eight in ten. About a quarter of those were measured as diffusivities, which we multiplied by our own heat capacities. For 19 oxide and nitride films the median was 0.8 too, but that range was 0.5 to 1.6, and it predicted the changes between one laboratory's films no better than assuming none. In–Zn and In–Ga–Zn oxides read 0.45 to 0.75, and no oxide of Hf or Zr could be checked. Other temperatures are nearly unchecked, and the cold values can be much lower still, as Si₃N₄'s was at 100 K.", "at_300_k_w_per_m_k": 0.82, "along_x_y_and_z_at_300_k_w_per_m_k": [0.792, 0.822, 0.846], "by_temperature_w_per_m_k": {"100 K": 0.454, "150 K": 0.6, "200 K": 0.701, "250 K": 0.771, "300 K": 0.82, "400 K": 0.88, "500 K": 0.913, "600 K": 0.933}}, "dielectric_response": {"method": "Perturbation theory in r²SCAN+rVV10 by our DFT code, on a shifted 2×2×2 mesh, with the ions' part from the harmonic modes at Γ. One soft mode can dominate that part in a cell.", "known_error": "These weren't themselves checked against measurements. In 356 oxide cells both constants were a median 2% above those of a method in VASP, whose static constant erred by about 25% against measured oxides. That one was 1.6 to 1.8 times too high for five of nine films with much La or Zr, and only 0.4 to 0.6 of the four highest measured constants, those of Nb₂O₅, SrTa₂O₆, LaLuO₃ and a bismuth borate.", "electronic_dielectric_constant": 4.43, "static_dielectric_constant": 15.8, "mean_born_charges_e": {"In": 3.33, "O": -2.11, "Sn": 4.12}}, "run_times": ["r²SCAN+rVV10 relaxation, perturbation theory with a field and Allen–Feldman sums in our DFT code (104 atoms): 874 s on 16 vCPUs (AMD EPYC)."]}